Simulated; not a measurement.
{"formula": "HfZn2", "space_group": "Fd-3m", "property": "sound speeds, the Debye temperature, and rough estimates of the thermal conductivity", "method": {"name": "Christoffel's equation for sound, starting from the crystal as relaxed in r²SCAN", "program": "dft", "run_in": "r²SCAN", "by_quantity": ["Debye temperature, longitudinal speed of sound, transverse speed of sound: r²SCAN, from the elastic constants"], "in_general": "The elastic constants, from strained cells in the ground state's own method, give the speeds and the Debye temperature. Cahill's model gives the conductivity of a glass, and Slack's formula a rough one for the crystal, with no scattering calculated and the anharmonicity guessed from Poisson's ratio. In our test on 51 measured crystals, with r²SCAN's elastic constants, Slack's was typically off by a factor of 2.6, either way. The ground state's own program gives the stresses. Our own scripts fit the elastic constants to them, and apply the published formulas."}, "structure": {"origin_choice": 2, "cell": {"a": 7.287}, "sites": [["Hf", "8a", 0.125, 0.125, 0.125], ["Zn", "16d", 0.5, 0.5, 0.5]], "relaxed_in": "r²SCAN", "starting_structure": "a measured one from the Crystallography Open Database"}, "values": {"longitudinal_sound_speed_of_a_polycrystal_in_km/s": 4.6, "shear_sound_speed_of_a_polycrystal_in_km/s": 2.69, "Debye_mean_of_the_sound_speeds_in_km/s": 2.98, "highest_sound_speed_in_any_direction_in_km/s": 4.64, "lowest_sound_speed_in_any_direction_in_km/s": 2.61, "acoustic_impedance_of_a_polycrystal_in_MRayl": 48.9, "Debye_temperature_from_the_elastic_constants_in_K": 352, "least_lattice_thermal_conductivity_at_300_K_by_Cahill's_model_in_W/(m_K)": 0.8, "lattice_thermal_conductivity_at_300_K_by_Slack's_formula_in_W/(m_K)": null}, "notes_on_the_results": {"notes": ["Sound, from the elastic constants by the DFT code's r²SCAN: in a polycrystal 4.60 km/s lengthwise and 2.69 in shear, from a bulk modulus of 122 GPa, a shear modulus of 76.9 GPa and a density of 10.62 g/cm³. Its acoustic impedance is 48.9 MRayl.", "The three waves' speeds in km/s are 4.54, 2.75 and 2.75 along a. Over all directions they range from 2.61 to 4.64.", "Debye temperature: 352 K, from a mean speed of 2.98 km/s, which is over the single crystal's directions and weights the slowest waves most.", "Cahill's model gives 0.80 W/(m K) at 300 K for the conductivity that its lattice would have as a glass, which is roughly the least that it could have.", "In r²SCAN it is a metal, whose electrons carry and scatter heat, so Slack's estimate is left out."]}, "run_times": {"this_calculation": ["r²SCAN relaxation in a fixed cell for the elastic constants, 3 runs (6 atoms, 13×13×13 k-mesh, spin-polarised): from 17 s (1 step) to 1.8 min (3 steps) on 16 vCPUs, summing to 3.4 min."]}}